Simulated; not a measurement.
{"formula": "La4Se3", "space_group": "R-3m", "property": "magnetic ground state among collinear orders", "method": {"name": "r²SCAN+rVV10", "program": "dft", "known_error": "On metals with no moment on V to Ni or in an f shell in our tests, it told rightly whether a magnet has a net moment or is an antiferromagnet in 4 of 7, gave moments to 7 of 18 that have no magnetic order, and made weak magnets' moments several times too large. Its competing phases and elements may have used any of our builds. Put on one zero, their energies agreed within 0.13 meV per atom in nine of ten, but about one magnetic run in fifty ended in another state."}, "notes": ["The moments are spins alone, and a site's is that within a sphere whose radius is about 0.4 of its atom's shortest bond.", "A label such as La1 counts that element's sites, in the structure's order."], "caution": "Some of these results are doubtful; see the notes after them.", "structure": {"cell": {"a": 4.222, "c": 42.108}, "sites": [["La", "6c", 0, 0, 0.1278], ["La", "6c", 0, 0, 0.3769], ["Se", "3a", 0, 0, 0], ["Se", "6c", 0, 0, 0.2479]], "relaxed_in": "r²SCAN+rVV10", "starting_structure": "a calculated one from the Alexandria database"}, "values": {"magnetic_order": "antiferromagnetic", "kind_of_order_is_decided_in_this_method": true, "net_moment_μB_per_formula_unit": 0.0, "site_moments_μB": {"La1": [0.12, -0.12], "La2": [0.04, -0.04]}, "list_of_orders": [{"order": "the ground state's order", "energy_meV_per_magnetic_atom": -20}, {"order": "parallel spins", "energy_meV_per_magnetic_atom": 0}, {"order": "no moments", "energy_meV_per_magnetic_atom": 12.0}]}, "ground_state": {"method": "r²SCAN+rVV10", "program": "dft", "energy_above_hull_meV_per_atom": 74}, "notes_on_the_results": {"notes": ["By their coarse meshes of k-points, the list's energies can be several meV off.", "Spins are opposed in all of the La1–La1 pairs at 4.08 Å and in none at 4.22 Å. The spins form alternating (001) layers, 3.3 to 10.8 Å apart. Only some starts reach its moments, and DFT often gives such a metal moments that the real one lacks, so this one's may not be real.", "This is the lowest state found from six collinear starts. The list's distances and energies, per magnetic atom, are from rougher runs with fewer k-points, on the structure relaxed from parallel spins. With the two compared states relaxed and with the full k-points, this state lies 21 meV per magnetic atom below parallel spins. The list leaves out further states, from −14.1 up. The atoms that count as magnetic here are half of the La."]}}